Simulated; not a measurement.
{"formula": "Ca4GeSe5", "space_group": "I4", "property": "infrared spectrum", "method": {"name": "r²SCAN+rVV10, from the harmonic vibrations at Γ and the Born charges, with the response to a field in r²SCAN", "program": "dft", "known_error": "In our tests of r²SCAN on 200 measured infrared and Raman lines of 41 crystals, half of the frequencies were within 1.6% and nine in ten within 7%, soft ones worst, but no intensity was compared with a measurement."}, "notes": ["By symmetry, the optical modes are 6B, seen in Raman spectra alone; and 7A + 7E, seen in both Raman and infrared spectra.", "Only a few kinds of bond are examined in naming a mode's motion, so it may also stretch others.", "The lines are at their harmonic, transverse frequencies. Stability away from Γ wasn't calculated. Intensities are areas, averaged over directions and for a mole of the formula as it's written. A relative one has the largest as 100, and is null where symmetry forbids the line. Brackets give the direction of the field that is absorbed. Only the main shares of the kinetic energy are given.", "The remaining notes are on the crystal's structure and ground state.", "The gap in r²SCAN+rVV10 is typically 20 to 30% too narrow, by our tests."], "caution": "Some of these results are doubtful; see the notes after them.", "values": {"infrared_active_lines": 14, "strongest_line_cm-1": 188, "its_intensity_km_per_mol": 994, "total_intensity_km_per_mol": 3379, "highest_polar_longitudinal_frequency_cm-1": 259, "lines": [{"frequency_cm-1": 60, "symmetry": "E (⊥ c)", "relative_intensity": 74, "raman_active": true, "kinetic_energy": "Ge 67%, Se 29%", "motion": "stretches Ge–Se antisymmetrically"}, {"frequency_cm-1": 81, "symmetry": "A (∥ c)", "relative_intensity": 1, "raman_active": true, "kinetic_energy": "Se 62%, Ge 29%", "motion": "bends GeSe₅ groups"}, {"frequency_cm-1": 99, "symmetry": "B", "relative_intensity": null, "raman_active": true, "kinetic_energy": "Se 71%, Ca 29%", "motion": "bends GeSe₅ groups"}, {"frequency_cm-1": 99, "symmetry": "E (⊥ c)", "relative_intensity": 2, "raman_active": true, "kinetic_energy": "Se 72%, Ca 27%", "motion": "turns GeSe₅ groups"}, {"frequency_cm-1": 120, "symmetry": "A (∥ c)", "relative_intensity": 3, "raman_active": true, "kinetic_energy": "Se 85%", "motion": "stretches Ge–Se"}, {"frequency_cm-1": 120, "symmetry": "E (⊥ c)", "relative_intensity": 4, "raman_active": true, "kinetic_energy": "Se 74%, Ge 16%", "motion": "bends GeSe₅ groups"}, {"frequency_cm-1": 121, "symmetry": "B", "relative_intensity": null, "raman_active": true, "kinetic_energy": "Se 91%", "motion": "stretches Ge–Se antisymmetrically"}, {"frequency_cm-1": 126, "symmetry": "A (∥ c)", "relative_intensity": 0, "raman_active": true, "kinetic_energy": "Se 77%, Ca 23%", "motion": "turns GeSe₅ groups"}, {"frequency_cm-1": 131, "symmetry": "B", "relative_intensity": null, "raman_active": true, "kinetic_energy": "Se 72%, Ca 28%", "motion": "bends GeSe₅ groups"}, {"frequency_cm-1": 137, "symmetry": "E (⊥ c)", "relative_intensity": 11, "raman_active": true, "kinetic_energy": "Se 84%", "motion": "bends GeSe₅ groups"}, {"frequency_cm-1": 169, "symmetry": "A (∥ c)", "relative_intensity": 16, "raman_active": true, "kinetic_energy": "Ge 48%, Se 47%", "motion": "stretches Ge–Se"}, {"frequency_cm-1": 179, "symmetry": "A (∥ c)", "relative_intensity": 0, "raman_active": true, "kinetic_energy": "Ca 76%, Se 22%"}, {"frequency_cm-1": 188, "symmetry": "E (⊥ c)", "relative_intensity": 100, "raman_active": true, "kinetic_energy": "Ca 68%, Se 30%"}, {"frequency_cm-1": 189, "symmetry": "B", "relative_intensity": null, "raman_active": true, "kinetic_energy": "Ca 70%, Se 30%"}, {"frequency_cm-1": 191, "symmetry": "A (∥ c)", "relative_intensity": 82, "raman_active": true, "kinetic_energy": "Ca 65%, Se 35%"}, {"frequency_cm-1": 198, "symmetry": "E (⊥ c)", "relative_intensity": 5, "raman_active": true, "kinetic_energy": "Ca 73%, Se 27%"}, {"frequency_cm-1": 199, "symmetry": "B", "relative_intensity": null, "raman_active": true, "kinetic_energy": "Ca 71%, Se 29%"}, {"frequency_cm-1": 203, "symmetry": "E (⊥ c)", "relative_intensity": 43, "raman_active": true, "kinetic_energy": "Ca 78%, Se 21%"}, {"frequency_cm-1": 206, "symmetry": "B", "relative_intensity": null, "raman_active": true, "kinetic_energy": "Ca 93%"}, {"frequency_cm-1": 213, "symmetry": "A (∥ c)", "relative_intensity": 0, "raman_active": true, "kinetic_energy": "Ca 87%"}]}, "structure": {"cell": {"a": 9.286, "c": 5.893}, "sites": [["Ca", "8c", 0.1008, 0.3004, 0], ["Ge", "2a", 0, 0, 0.4677], ["Se", "2a", 0, 0, 0.035], ["Se", "8c", 0.0987, 0.2963, 0.4988]], "relaxed_in": "r²SCAN+rVV10", "starting_structure": "a calculated one from the Alexandria database"}, "ground_state": {"method": "r²SCAN+rVV10", "program": "dft", "energy_above_hull_meV_per_atom": 36, "magnetic_order": "none"}, "notes_on_the_results": {"notes": ["The second strongest line, at 191 cm⁻¹, is 82% as strong as the strongest, so a small error could make them change places.", "The Born charges, as means over directions and each element's atoms, are 2.34 for Ca, 3.47 for Ge and −2.56 for Se. A line's dipole needn't follow from the mean Born charges, since their principal values run from −3.31 to −2.00 for Se."]}, "run_times": {"this_property": ["r²SCAN+rVV10 finite-difference Γ-point phonons with their ground state (10 atoms, 81 k-points): 48 s on 16 vCPUs (AMD EPYC).", "r²SCAN DFPT permittivity and Born charges with their ground state (10 atoms, 81 k-points, 192-point k-mesh for the density and further k-points of its own for the field's response): 46 s on 16 vCPUs (AMD EPYC).", "Together these used 25 vCPU-minutes."]}}